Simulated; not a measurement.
{"material": "amorphous In₂O₃", "defect": "interstitial N", "method": "These results are calculated by density functional theory, in the hybrid HSE06 unless a key names another functional. The film is modelled by 6 periodic cells, with no surface, which were chosen from 8 for a low energy and a wide gap. First the learned potential PET-MAD-S 1.6 quenched them from the melt at about 60 K/ps, with springs to keep hot anions from pairing. r²SCAN then aged each by keeping whichever of over 100 local disturbances lowered it, and r²SCAN+rVV10 relaxed it to zero stress. Plain r²SCAN then relaxed its atoms once more. Each site is a random hollow of a cell. The film only relaxes about the defect, and isn't melted or annealed with it, so an impurity that was there during growth may be bonded otherwise. The search can move the defect by a bond or more, and to another place at each charge. Our plane-wave PAW DFT code relaxed each charge at fixed volume and spin, first in r²SCAN (500 eV) from distorted starts and from the neighbouring charges' structures, and then in HSE06 (450 eV) from the best of those, at the k-point (¼, ¼, ¼), with Γ too for the band edges. Spin–orbit coupling and zero-point motion are left out. Charged cells have Kumagai and Oba's correction, and vertical levels that of Gake et al., both in our own code, with the film's dielectric constants from perturbation theory in r²SCAN, at Γ in one to three of its cells.", "known_error": "In our tests, mostly on vacancies, H and main-group guests in oxides and nitrides, a site's thermodynamic level in HSE06 moved by 0.05 eV in VASP at the same structures (root mean square), by 0.2 in a cell four times as large, and by 0.2 with 60% more starts, which moved a mean of six sites by 0.1. Most hardly moved, and a few by 1 eV or more. Those starts moved HSE06's vertical levels by 0.4 eV, and formation energies in both HSE06 and r²SCAN by 0.2, apart from two sites in Si₃N₄. Where we compared them, HSE06's gaps of such cells lay from about 1.5 eV under measured ones (SiO₂ and AlN) to about 1 over (Nb₂O₅), so whether a level near an edge is in a real film's gap isn't settled.", "check_against_measurements": "In HSE06, eleven vertical levels in amorphous oxides were 0.9 eV from measured absorption, photoemission and detrapping energies (root mean square), which misses our bar of 0.6, though an absorption also has the attraction that these leave out. The error in a change was 1.2 eV, against 2.1 for predicting none. HSE06's thermodynamic levels in two silicate glasses failed against redox potentials in melts: under 80% of pairs were in order, and changes were worse than predicting none. A melt compensates each charge and these cells don't, and the errors follow the defect's charge, by about 1 eV for each unit.", "definitions": "A level is the Fermi level at which two relaxed charges are equal in energy, whatever barrier lies between them. A vertical level keeps the atoms of its first charge, and has no attraction between electron and hole. Each method's edges are its own highest filled and lowest empty levels of the same cell with nothing added. They can be tail states, and they and the film's own traps can lie on the miscoordinated atoms that a fast quench leaves. U is the level at which a charge gains an electron less that at which it loses one. It is given only at sites where every carrier is on or beside the defect, so its mean needn't be the difference of the mean levels. A carrier counts as spread if under about half of it lies in a sphere of 15 atoms' volume. So small a cell can't hold a shallow, hydrogen-like state. A state with no unpaired electron is spin-restricted. Each method has its own state of each charge, which is the lowest that it found, except that one with a spread carrier has to be 0.7 eV lower to count, and one with a carrier trapped elsewhere 0.5 eV. Charges that weren't tried can be lower, as the film itself can trap further carriers. A bond is any contact within 0.45 Å of the covalent radii's sum that no third atom bridges at over 80°. Formation energies have the Fermi level at the method's own valence edge, and exchange atoms with N₂ molecules. They leave out what the glass itself gained, where undoing the defect shows a gain. An atom's spin or share is that in its Voronoi cell.", "charges_tried": ["+1", "0", "−1", "−2", "−3"], "site": "1 of 6", "place_angstrom": [0.91, 5.48, 8.02], "the_host_cells_atoms_by_number_of_bonds_in_r2scan": {"In": {"5": 13, "6": 28, "7": 1}, "O": {"3": 12, "4": 51}}, "structure_before_relaxing_made_from_the_r2scan_host": {"lattice_angstrom": [[11.032, 0.12, -0.12], [0.121, 11.403, -0.137], [-0.122, -0.139, 10.785]], "positions_angstrom": {"In1": [1.84, 6.7, 9.29], "In2": [9.65, 4.87, 6.31], "In3": [7.88, 2.33, 7.94], "In4": [6.54, 10.0, 7.52], "In5": [6.27, 4.1, 5.9], "In6": [9.14, 10.82, 5.7], "In7": [10.49, 5.0, 2.98], "In8": [1.48, 9.78, 8.03], "In9": [4.71, 3.44, 9.56], "In10": [9.07, 2.32, 4.21], "In11": [7.63, 8.54, 10.56], "In12": [1.3, 7.07, 5.53], "In13": [3.9, 9.38, 10.35], "In14": [7.4, 5.58, 8.67], "In15": [5.98, 8.79, 2.44], "In16": [9.4, 11.39, 9.0], "In17": [10.43, 6.89, 0.0], "In18": [6.09, 0.4, -0.04], "In19": [8.51, 10.86, 2.52], "In20": [4.2, 5.75, 4.13], "In21": [5.63, 0.68, 4.68], "In22": [3.38, 11.33, 2.55], "In23": [8.11, 2.72, 0.98], "In24": [0.84, 10.87, 4.02], "In25": [10.73, 3.53, 9.24], "In26": [0.56, 1.65, 6.93], "In27": [2.47, 4.25, 6.71], "In28": [9.64, 7.98, 3.02], "In29": [0.61, 9.61, 0.47], "In30": [5.18, 3.11, 2.17], "In31": [4.46, 6.92, 7.6], "In32": [0.08, 1.75, 1.26], "In33": [7.37, 5.61, 2.56], "In34": [3.83, 9.44, 5.34], "In35": [2.07, 2.82, 3.87], "In36": [2.38, 7.63, 2.38], "In37": [2.73, 0.99, 10.05], "In38": [7.23, 7.51, 5.22], "In39": [3.84, 1.33, 7.13], "In40": [9.63, 8.28, 7.76], "In41": [2.28, 4.39, 0.65], "In42": [5.04, 6.34, 0.45], "O43": [11.32, 8.32, 9.04], "O44": [1.25, 2.34, 10.48], "O45": [8.19, 3.18, 5.94], "O46": [7.68, 1.35, 9.94], "O47": [2.03, 0.44, 7.96], "O48": [2.35, 4.81, 4.66], "O49": [10.49, 6.82, 6.45], "O50": [4.59, 5.3, 6.25], "O51": [3.22, 8.25, 8.75], "O52": [1.77, 9.74, 2.3], "O53": [2.76, 11.08, 4.61], "O54": [3.21, 3.07, 8.21], "O55": [5.43, 2.2, 6.05], "O56": [7.74, 0.29, 7.35], "O57": [4.25, 8.27, 1.21], "O58": [9.4, 1.28, 2.34], "O59": [3.17, 7.62, 4.33], "O60": [4.07, -0.02, 0.77], "O61": [2.27, 2.23, 5.83], "O62": [5.77, 9.8, 9.49], "O63": [5.76, 6.7, 9.25], "O64": [0.51, 6.91, 3.53], "O65": [2.31, 6.27, 7.27], "O66": [6.32, 3.76, 8.32], "O67": [4.71, 1.2, 9.24], "O68": [3.56, 5.47, -0.8], "O69": [9.75, 8.83, 0.98], "O70": [7.11, 10.25, 1.09], "O71": [8.75, 7.01, 9.4], "O72": [9.45, 6.16, 1.63], "O73": [8.15, 9.0, 6.35], "O74": [1.39, 7.55, 0.58], "O75": [6.29, 4.51, 0.84], "O76": [9.89, 3.36, 0.29], "O77": [3.86, 2.96, 0.55], "O78": [7.71, 0.51, 4.41], "O79": [5.44, 8.33, 6.4], "O80": [8.49, 3.82, 2.78], "O81": [10.48, 10.32, 7.35], "O82": [6.51, 1.6, 1.68], "O83": [0.45, 3.77, 7.38], "O84": [7.8, 9.0, 3.48], "O85": [1.85, 9.01, 6.16], "O86": [5.81, 4.33, 3.77], "O87": [10.61, 3.81, 4.65], "O88": [10.48, 0.92, 5.24], "O89": [7.49, 5.86, 6.55], "O90": [0.61, 5.17, 10.15], "O91": [10.02, 1.73, 8.23], "O92": [4.06, 1.83, 3.42], "O93": [5.01, 10.98, 6.34], "O94": [8.71, 6.36, 4.12], "O95": [8.34, 9.6, 8.96], "O96": [6.86, 7.3, 1.11], "O97": [2.03, 10.34, 10.03], "O98": [5.9, 6.99, 3.65], "O99": [10.11, 9.96, 3.85], "O100": [1.35, 1.07, 2.79], "O101": [1.04, 3.75, 2.24], "O102": [5.05, 10.3, 3.54], "O103": [3.52, 5.69, 2.01], "O104": [8.98, 4.29, 8.34], "O105": [10.66, 11.5, -0.05], "N106": [0.91, 5.48, 8.02]}}, "gap_in_hse06_ev": 2.2, "gap_in_r2scan_ev": 1.18, "levels": [{"charges": "+1/0", "above_valence_edge_in_hse06_ev": 2.39, "below_conduction_edge_in_hse06_ev": -0.2, "above_valence_edge_in_r2scan_ev": 1.36, "notes_on_hse06": ["Here it lies above the conduction edge, so charge 0 is at best metastable."]}, {"charges": "0/−1", "above_valence_edge_in_hse06_ev": 2.48, "below_conduction_edge_in_hse06_ev": -0.28, "above_valence_edge_in_r2scan_ev": 1.58, "notes_on_hse06": ["Here it lies above the conduction edge, so charge −1 is at best metastable."]}, {"charges": "−1/−2", "above_valence_edge_in_hse06_ev": 2.27, "below_conduction_edge_in_hse06_ev": -0.07, "above_valence_edge_in_r2scan_ev": 1.41, "notes_on_hse06": ["Here it lies above the conduction edge, so charge −2 is at best metastable."]}, {"charges": "−2/−3", "above_valence_edge_in_hse06_ev": 3.05, "below_conduction_edge_in_hse06_ev": -0.85, "above_valence_edge_in_r2scan_ev": 2.31, "notes_on_hse06": ["Here it lies above the conduction edge, so charge −3 is at best metastable."]}, {"charges": "0/−2", "above_valence_edge_in_hse06_ev": 2.37, "below_conduction_edge_in_hse06_ev": -0.18, "above_valence_edge_in_r2scan_ev": 1.49, "notes_on_hse06": ["Here it lies above the conduction edge, so charge −2 is at best metastable."]}], "vertical_levels": [{"from_charge": "0", "to_charge": "+1", "above_valence_edge_in_hse06_ev": 0.78, "below_conduction_edge_in_hse06_ev": 1.41}, {"from_charge": "−1", "to_charge": "0", "above_valence_edge_in_hse06_ev": 0.64, "below_conduction_edge_in_hse06_ev": 1.55}, {"from_charge": "−3", "to_charge": "−2", "above_valence_edge_in_hse06_ev": 2.06, "below_conduction_edge_in_hse06_ev": 0.14}], "u_by_charge_in_hse06_ev": {"0": 0.09, "−1": -0.21, "−2": 0.79}, "states_in_hse06": [{"charge": "+1", "unpaired_electrons": 0, "carriers": "on or beside the defect", "lowest_of_the_charges_tried_at_fermi_levels": "throughout the gap", "formation_energy_in_hse06_ev": 1.16, "formation_energy_in_r2scan_ev": 2.14, "correction_included_in_hse06_ev": 0.2, "bonds_of_the_added_N": "O at 1.39, O at 1.41, In at 2.10, In at 2.45 Å", "new_bonds_between_anions": ["O49–N106 at 1.41 Å", "O94–N106 at 1.39 Å"], "other_minima": [{"uncorrected_energy_over_this_in_hse06_ev": 0.39, "unpaired_electrons": 0}, {"uncorrected_energy_over_this_in_hse06_ev": 0.44, "unpaired_electrons": 2}], "unpaired_electrons_tried_in_either_method": [0, 2], "starts": {"HSE06": 3, "r²SCAN": 26}, "largest_force_ev_per_angstrom": 0.039, "relaxed_positions_of_atoms_that_moved_over_0.15_angstrom": {"In2": [9.64, 4.48, 6.38], "In7": [11.13, 5.23, 3.43], "In12": [1.57, 7.19, 5.5], "In17": [10.38, 6.69, 0.22], "In28": [9.75, 8.1, 3.05], "In33": [7.45, 5.59, 2.43], "In35": [2.17, 2.69, 3.83], "In36": [2.47, 7.73, 2.31], "In38": [7.13, 7.57, 5.33], "O48": [2.12, 5.04, 4.7], "O49": [10.58, 7.29, 6.18], "O59": [3.35, 7.71, 4.25], "O64": [0.7, 7.2, 3.52], "O69": [9.79, 8.68, 0.96], "O72": [9.6, 6.07, 2.06], "O80": [8.06, 3.69, 2.85], "O85": [2.07, 9.04, 6.25], "O86": [5.52, 4.23, 3.86], "O87": [10.57, 3.61, 4.57], "O89": [7.3, 5.84, 6.55], "O94": [9.02, 6.8, 4.59], "O98": [6.11, 6.84, 3.63], "O101": [1.21, 3.79, 2.33], "N106": [-0.99, 6.15, 5.48]}}, {"charge": "0", "unpaired_electrons": 1, "carriers": "on or beside the defect", "formation_energy_in_hse06_ev": 3.56, "formation_energy_in_r2scan_ev": 3.5, "bonds_of_the_added_N": "O at 1.32, In at 2.13, In at 2.14 Å", "new_bonds_between_anions": ["O49–N106 at 1.32 Å"], "atoms_with_most_spin": [{"atom": "N106", "spin": 0.69}, {"atom": "O49", "spin": 0.26, "from_the_added_atom_angstrom": 1.3, "bonds": "N at 1.32, In at 2.10 Å"}], "other_minima": [{"uncorrected_energy_over_this_in_hse06_ev": 0.43, "unpaired_electrons": 1}], "unpaired_electrons_tried_in_either_method": [1, 3], "starts": {"HSE06": 2, "r²SCAN": 34}, "largest_force_ev_per_angstrom": 0.015, "relaxed_positions_of_atoms_that_moved_over_0.15_angstrom": {"In2": [9.66, 4.69, 6.34], "In11": [7.74, 8.53, 10.72], "In12": [1.58, 7.05, 5.35], "In40": [9.51, 8.39, 7.95], "O49": [10.61, 7.53, 5.77], "O59": [3.28, 7.67, 4.21], "O64": [0.61, 6.89, 3.39], "O85": [2.05, 8.94, 6.21], "O89": [7.32, 5.85, 6.58], "O95": [8.3, 9.66, 9.1], "N106": [-1.01, 6.65, 6.8]}}, {"charge": "−1", "unpaired_electrons": 0, "carriers": "on or beside the defect", "formation_energy_in_hse06_ev": 6.03, "formation_energy_in_r2scan_ev": 5.08, "correction_included_in_hse06_ev": 0.01, "bonds_of_the_added_N": "O at 1.50, In at 2.15, In at 2.27, In at 2.34 Å", "new_bonds_between_anions": ["O65–N106 at 1.50 Å"], "unpaired_electrons_tried_in_either_method": [0, 2], "starts": {"HSE06": 1, "r²SCAN": 28}, "largest_force_ev_per_angstrom": 0.011, "relaxed_positions_of_atoms_that_moved_over_0.15_angstrom": {"In3": [7.8, 2.33, 7.74], "In5": [5.92, 4.18, 6.05], "In7": [11.22, 5.22, 3.31], "In8": [1.42, 9.96, 8.1], "In10": [8.82, 2.48, 4.13], "In11": [7.67, 8.32, 10.58], "In12": [1.06, 7.8, 5.4], "In15": [6.13, 8.73, 2.55], "In17": [10.39, 6.52, 0.24], "In19": [8.31, 11.34, 2.19], "In20": [4.01, 5.87, 4.18], "In23": [7.99, 2.92, 0.76], "In24": [0.65, 10.92, 3.74], "In26": [0.48, 1.57, 6.76], "In27": [2.26, 4.36, 6.66], "In28": [9.81, 8.4, 2.97], "In29": [0.44, 9.6, 0.47], "In30": [5.38, 3.08, 2.27], "In31": [4.85, 6.98, 7.71], "In33": [7.69, 5.77, 2.89], "In35": [2.34, 2.7, 3.77], "In36": [2.5, 7.73, 2.27], "In37": [2.69, 0.95, 10.2], "In39": [3.77, 1.44, 7.2], "In40": [9.73, 8.26, 7.92], "O43": [11.41, 8.53, 9.12], "O45": [7.97, 3.36, 5.85], "O46": [7.6, 1.36, 9.8], "O47": [1.93, 0.57, 7.97], "O48": [2.12, 4.77, 4.55], "O49": [10.68, 9.42, 4.72], "O50": [4.11, 5.51, 6.4], "O51": [3.43, 7.9, 8.92], "O52": [1.86, 9.74, 2.08], "O53": [2.56, 10.91, 4.5], "O54": [3.25, 3.28, 8.12], "O55": [5.48, 2.17, 6.21], "O56": [7.74, 0.24, 7.2], "O57": [4.43, 8.27, 1.23], "O58": [9.3, 1.74, 2.21], "O59": [3.09, 7.76, 4.31], "O62": [5.65, 9.92, 9.35], "O63": [6.04, 6.87, 9.51], "O64": [0.59, 7.15, 3.43], "O65": [1.22, 6.2, 7.41], "O67": [4.57, 1.28, 9.29], "O69": [9.74, 8.44, 0.82], "O70": [7.09, 10.08, 1.06], "O71": [8.89, 6.84, 9.45], "O72": [9.65, 5.91, 2.05], "O73": [8.24, 8.94, 6.51], "O75": [6.22, 4.3, 0.4], "O76": [9.82, 3.51, 0.14], "O77": [3.87, 2.93, 0.76], "O79": [5.49, 8.48, 6.42], "O80": [7.53, 3.72, 2.76], "O82": [6.61, 1.46, 1.56], "O83": [0.37, 3.62, 7.24], "O84": [7.92, 8.88, 3.67], "O85": [2.28, 8.92, 6.61], "O86": [5.14, 4.17, 4.06], "O87": [10.38, 3.81, 4.51], "O88": [10.35, 0.9, 5.09], "O89": [6.75, 6.05, 6.83], "O91": [9.91, 1.75, 8.1], "O92": [4.22, 1.63, 3.42], "O94": [8.73, 6.22, 4.69], "O96": [6.99, 7.1, 1.32], "O98": [5.95, 6.89, 3.79], "O99": [10.16, 10.44, 2.34], "O100": [1.44, 1.1, 2.65], "O104": [8.98, 4.31, 8.15], "O105": [10.71, 11.6, -0.17], "N106": [-0.08, 6.6, 6.78]}}, {"charge": "−2", "unpaired_electrons": 1, "carriers": "on or beside the defect", "formation_energy_in_hse06_ev": 8.3, "formation_energy_in_r2scan_ev": 6.49, "correction_included_in_hse06_ev": 0.1, "bonds_of_the_added_N": "In at 2.17, In at 2.17, In at 2.18 Å", "atoms_with_most_spin": [{"atom": "N106", "spin": 0.94}], "unpaired_electrons_tried_in_either_method": [1], "starts": {"HSE06": 2, "r²SCAN": 25}, "largest_force_ev_per_angstrom": 0.014, "relaxed_positions_of_atoms_that_moved_over_0.15_angstrom": {"In5": [6.09, 4.1, 5.93], "In7": [11.22, 5.21, 3.26], "In8": [1.42, 9.93, 8.17], "In10": [8.89, 2.47, 4.12], "In11": [7.76, 8.4, 10.62], "In12": [1.14, 7.58, 5.62], "In15": [6.14, 8.77, 2.5], "In17": [10.4, 6.59, 0.17], "In19": [8.38, 11.17, 2.33], "In23": [8.05, 2.85, 0.82], "In24": [0.72, 10.85, 3.87], "In28": [9.81, 8.37, 3.17], "In29": [0.46, 9.58, 0.59], "In30": [5.38, 3.08, 2.19], "In33": [7.77, 5.79, 2.65], "In35": [2.37, 2.68, 3.77], "O48": [2.21, 4.73, 4.54], "O49": [10.73, 9.4, 4.85], "O50": [4.47, 5.41, 6.26], "O51": [3.3, 8.07, 9.03], "O52": [1.96, 9.7, 2.14], "O53": [2.65, 10.96, 4.55], "O54": [3.27, 3.22, 8.13], "O57": [4.44, 8.26, 1.24], "O58": [9.32, 1.62, 2.25], "O62": [5.64, 9.92, 9.38], "O64": [0.66, 7.11, 3.53], "O65": [2.17, 6.32, 7.29], "O69": [9.72, 8.41, 0.93], "O72": [9.73, 5.66, 1.83], "O75": [6.21, 4.32, 0.42], "O80": [7.65, 3.75, 2.75], "O82": [6.61, 1.48, 1.58], "O84": [7.91, 9.28, 3.52], "O85": [2.26, 9.01, 6.59], "O86": [5.29, 4.18, 3.93], "O87": [10.28, 3.97, 4.55], "O92": [4.23, 1.66, 3.39], "O94": [8.84, 6.73, 4.17], "O96": [6.98, 7.14, 1.17], "O99": [10.32, 10.37, 2.39], "O101": [1.2, 3.68, 2.23], "N106": [-0.59, 6.72, 6.63]}}, {"charge": "−3", "unpaired_electrons": 0, "formation_energy_in_hse06_ev": 11.35, "formation_energy_in_r2scan_ev": 8.8, "correction_included_in_hse06_ev": 0.55, "bonds_of_the_added_N": "In at 2.07, In at 2.08, In at 2.08 Å", "unpaired_electrons_tried_in_either_method": [0], "starts": {"HSE06": 2, "r²SCAN": 13}, "largest_force_ev_per_angstrom": 0.046, "relaxed_positions_of_atoms_that_moved_over_0.15_angstrom": {"In5": [6.11, 4.1, 5.92], "In7": [11.23, 5.22, 3.27], "In8": [1.41, 9.95, 8.18], "In10": [8.91, 2.49, 4.13], "In11": [7.77, 8.39, 10.63], "In12": [1.0, 7.57, 5.69], "In15": [6.13, 8.77, 2.51], "In17": [10.4, 6.56, 0.19], "In19": [8.37, 11.19, 2.33], "In23": [8.06, 2.86, 0.83], "In24": [0.71, 10.86, 3.86], "In28": [9.8, 8.39, 3.17], "In29": [0.45, 9.57, 0.57], "In30": [5.39, 3.08, 2.19], "In33": [7.76, 5.78, 2.64], "In35": [2.38, 2.69, 3.77], "O43": [11.33, 8.52, 9.17], "O48": [2.22, 4.73, 4.55], "O49": [10.69, 9.44, 4.83], "O51": [3.29, 8.07, 9.06], "O52": [1.95, 9.7, 2.12], "O53": [2.63, 10.94, 4.54], "O54": [3.3, 3.21, 8.12], "O57": [4.44, 8.27, 1.25], "O58": [9.34, 1.63, 2.27], "O62": [5.63, 9.92, 9.38], "O64": [0.64, 7.12, 3.55], "O69": [9.72, 8.4, 0.95], "O71": [8.79, 6.86, 9.5], "O72": [9.73, 5.62, 1.83], "O74": [1.32, 7.42, 0.64], "O75": [6.23, 4.31, 0.43], "O76": [9.88, 3.31, 0.14], "O80": [7.66, 3.74, 2.76], "O82": [6.62, 1.47, 1.59], "O84": [7.9, 9.32, 3.5], "O85": [2.21, 9.0, 6.59], "O86": [5.3, 4.18, 3.92], "O87": [10.29, 4.0, 4.57], "O92": [4.23, 1.65, 3.39], "O94": [8.81, 6.75, 4.13], "O96": [6.96, 7.14, 1.18], "O99": [10.31, 10.39, 2.37], "O101": [1.21, 3.69, 2.23], "N106": [-0.52, 6.7, 6.82]}}]}